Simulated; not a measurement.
{"formula": "NbMnFe", "space_group": "Imma", "property": "magnetic ground state among collinear orders", "method": {"name": "r²SCAN", "program": "dft", "known_error": "On metals of V to Ni other than oxides and halides in our tests, it told rightly whether a magnet has a net moment or is an antiferromagnet in 82 of 96, made strong magnets' net moments 14% too large on average, and gave moments to 13 of 22 that have no magnetic order. Its competing phases and elements may have used any of our builds. Put on one zero, their energies agreed within 0.13 meV per atom in nine of ten, but about one magnetic run in fifty ended in another state."}, "notes": ["The moments are spins alone, and a site's is that within a sphere whose radius is about 0.4 of its atom's shortest bond.", "r²SCAN puts the magnetic metals Cr, Fe and Co too low in energy beside many of their compounds, so one that has been made can seem unstable, most of all where that element is among its competing phases.", "Plain r²SCAN's moments in the antiferromagnetic metals that we tested were about right where the measured ones are large, but 1 to 2 μB too high where those are about 2 μB or less. Plain r²SCAN also gives moments, small or large, to many metals that have no magnetic order."], "caution": "Some of these results are doubtful; see the notes after them.", "values": {"magnetic_order": "antiferromagnetic", "kind_of_order_is_decided_in_this_method": true, "net_moment_μB_per_formula_unit": 0.0, "site_moments_μB": {"Nb": [0.22, -0.22, 0.0], "Mn": [2.57, -2.57, 2.51, -2.51], "Fe": [2.35, -2.35]}, "list_of_orders": [{"order": "the ground state's order (spins opposed in none of the Fe–Fe pairs at 2.41 Å, 1/4 of the Fe–Mn pairs at 2.44 Å and half of the Mn–Mn pairs at 2.48 Å)", "energy_meV_per_magnetic_atom": -2.9}, {"order": "parallel spins on Mn and Fe with Nb opposed", "energy_meV_per_magnetic_atom": 0}, {"order": "spins opposed in none of the Fe–Fe pairs at 2.41 Å, half of the Fe–Mn pairs at 2.44 Å and all of the Mn–Mn pairs at 2.48 Å", "energy_meV_per_magnetic_atom": 57}, {"order": "spins opposed in all of the Fe–Fe pairs at 2.41 Å, half of the Fe–Mn pairs at 2.44 Å and all of the Mn–Mn pairs at 2.48 Å (1.8 μB on Fe)", "energy_meV_per_magnetic_atom": 113}, {"order": "Fe opposed to Mn (spins opposed in none of the Fe–Fe pairs at 2.41 Å, all of the Fe–Mn pairs at 2.44 Å and none of the Mn–Mn pairs at 2.48 Å) (1.8 μB on Fe)", "energy_meV_per_magnetic_atom": 130}]}, "structure": {"cell": {"a": 4.894, "b": 4.855, "c": 6.971}, "sites": [["Nb", "4e", 0, 0.25, 0.6235], ["Mn", "4c", 0.25, 0.25, 0.25], ["Fe", "4a", 0, 0, 0]], "relaxed_in": "r²SCAN", "starting_structure": "a calculated one from the Alexandria database"}, "ground_state": {"method": "r²SCAN", "program": "dft", "energy_above_hull_meV_per_atom": 40}, "notes_on_the_results": {"notes": ["By their coarse meshes of k-points, the list's energies can be several meV off.", "Spins are parallel out to 2.43 Å, and opposed in half of the Mn–Mn pairs at 2.45 Å and in 1/4 of the Fe–Mn pairs at 2.45 Å. The spins form (101) layers 2.0 Å apart, two up and two down.", "This is the lowest state found from 18 collinear starts. The list's distances and energies, per Mn or Fe atom, are from rougher runs with fewer k-points, on the structure relaxed from parallel spins. With the two compared states relaxed and with the full k-points, this state lies 13.0 meV per Mn or Fe atom below the state whose large Mn and Fe spins are parallel. The list leaves out further states, from +62 up.", "By our own fit to the orders' energies, the couplings compete. So a non-collinear order, which this search leaves out, is likely to be lower.", "In its magnetic order, a distortion strains the crystal by up to 0.3% and shifts atoms by up to 0.05 Å, which is averaged out in the structure that is given."]}}